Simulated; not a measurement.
{"formula": "CoBO3", "space_group": "R-3c", "property": "band gap under pressure", "method": {"name": "r²SCAN+U (U = 2.3 eV on Co), from cells of slightly less and more volume with the shape and atoms relaxed, at 0 K", "program": "dft", "known_error": "In our tests of r²SCAN on nine mostly stiff crystals without moments, the gap's dE/d ln V was on average 1.0 eV from the measured one and its dE/dP 7 meV per GPa, though a soft crystal's error per GPa can be many times that."}, "notes": ["The remaining notes are on the crystal's structure and ground state.", "In a compound of low-spin Fe, Co or Ni without moments, the gap in r²SCAN+U can be too wide as well as too narrow."], "structure": {"cell": {"a": 4.456, "c": 13.67}, "sites": [["Co", "6b", 0, 0, 0], ["B", "6a", 0, 0, 0.25], ["O", "18e", 0.3081, 0, 0.25]], "relaxed_in": "r²SCAN+U (U = 2.3 eV on Co)", "starting_structure": "a calculated one from the Open Quantum Materials Database"}, "values": {"gap_slope_with_pressure_meV_per_GPa": 11.2, "gap_slope_with_log_volume_eV": -2.63, "least_direct_gap_slope_with_log_volume_eV": -2.33, "hydrostatic_bulk_modulus_GPa": 234}, "ground_state": {"method": "r²SCAN+U", "program": "dft", "energy_above_hull_meV_per_atom": 49, "band_gap_eV": 1.86, "magnetic_order": "none"}, "notes_on_the_results": {"notes": ["With 2% less and more volume (steps of 0.02 in ln V), and the shape and atoms relaxed, the pressure changes by +4.89 and −4.46 GPa, which is a bulk modulus of 234 GPa. Each 1% of volume changes a by 0.24% and c by 0.51%.", "The r²SCAN+U gap changes by +52 meV when squeezed and by −53 meV when stretched, so dE/d ln V is −2.63 eV and dE/dP is 11.2 meV per GPa.", "The least direct gap changes by +46 meV when squeezed and by −47 meV when stretched, so its dE/d ln V is −2.33 eV and its dE/dP is 10.0 meV per GPa."]}, "run_times": {"this_property": ["r²SCAN+U relaxation in a fixed cell, 5 runs (10 atoms, 675 k-points): from 6 s (1 step) to 9 s (3 steps) on 16 vCPUs (AMD EPYC), summing to 39 s.", "r²SCAN+U single point with band energies, 3 runs (10 atoms, 675 k-points, bands at 51 k-points): 10 to 11 s each on 4 vCPUs (AMD EPYC), summing to 31 s.", "Together these used 12 vCPU-minutes."]}}